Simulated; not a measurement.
{"material": "amorphous SiO₂/largely crystalline HfO₂ with an oxide layer of 75% Sr and 25% Mo", "family": "dipole layers between amorphous silica and largely crystalline hafnia", "design": {"dopant": "Sr", "codopant": "Mo", "share": 25}, "added_cations_1e14_per_cm2": {"Mo": 1.81, "Sr": 5.44}, "method": "Learned potentials made this structure. NEP89 quenched the two films, and PET-MAD relaxed them, and then, with every mass set to 25 u, melted the middle of the stack at 5000 K, held it at 3200 K for 4.5 ps, cooled it to 1400 K in 9 ps and then to 100 K, and relaxed it. r²SCAN at 500 eV (PAW, Γ point, dipole correction) then relaxed it for up to 12 steps, towards 0.12 eV/Å. Atoms tagged 0 stayed where the potentials put them, and those tagged 2 moved as one body. The undoped stacks' and crystalline oxides' values were calculated beforehand in the DFT code, with the same PAW files. A threshold shift is the vacuum step of a blank, which is the same stack with a layer of HfO₂, less this stack's.", "check_against_measurements": "This method missed its check: for six elements, differences between mean shifts were 0.32 V off, where 0.25 was allowed and predicting no change gives 0.44. That supports a large change's direction, and not its size. The other quantities are unchecked. No measured shift was compared for Mo. Measured with Sr alone, in other stacks: the most negative of five caps of unknown dose (Kirsch et al., Applied Physics Letters, 2008), whose shifts were 0.25 to 0.6 V in size (Sivasubramani et al., VLSI Symposium 2007).", "limits": "There is no silicon channel, gate metal or fixed charge, and the layer was put at the interface by hand. The potentials have no explicit long-range electrostatics. PET-MAD's energies favour large dipoles more than r²SCAN's do, so it probably exaggerates differences between layers. The slab's free faces can set its gap. The melt's height is fixed by an assumed volume for each oxide, which the added thickness mostly repeats.", "note": "This is one small glass. Its step scatters from glass to glass by 0.6 to 1.2 V, depending on the layer, so only the mean of many is a prediction. A state's shares are as the DFT code divides it among the atoms, and another division would give other shares.", "zero_of_the_shifts": "The blank only adds HfO₂ to HfO₂, which should shift nothing, yet its vacuum step lies 0.26 ± 0.05 V from that of the stack with no layer, for an unknown cause. So the zero of these shifts is unsure by about that much, and those from the blank were mostly more negative than the measured ones.", "threshold_shift_of_all_cells_V": {"mean": -0.851, "standard_error": 0.081, "cells": 127, "mean_from_the_stack_with_no_layer": -0.588}, "r2SCAN": {"vacuum_step_hafnia_less_silica_eV": -1.937, "slab_gap_eV": 2.247, "highest_filled_state_shares": {"O": 0.94, "Si": 0.04, "Hf": 0.0, "Mo": 0.0, "Sr": 0.02}, "lowest_empty_state_shares": {"O": 0.38, "Si": 0.01, "Hf": 0.02, "Mo": 0.59, "Sr": 0.01}, "threshold_shift_V": 1.141, "largest_force_left_eV_per_angstrom": 0.104, "dopants": {"Mo": {"effective_coordination_number": 4.57, "oxygen_bond_angstrom": 1.84, "share_of_its_oxygens_on_Si": 0.3, "share_of_its_oxygens_on_Hf": 0.4}, "Sr": {"effective_coordination_number": 5.02, "oxygen_bond_angstrom": 2.508, "share_of_its_oxygens_on_Si": 0.54, "share_of_its_oxygens_on_Hf": 0.38}}, "Si_O_Si_bridges": 42, "oxygens_on_one_Si": 12, "O_O_bonds": 0}, "structure_from_the_learned_potentials": {"cell_angstrom": [10.5, 10.5, 29.0], "elements": "O Si O O Si O O O Si O O O Si Si O O Si O O Si Si Si O O O O O O O Si Si O O Si O Si Si O Si O O O O O O O Si O O Si O Si O Si O Si O O O Si O O O Si O O Si Si O O O O O O Hf O O Hf O Hf O Hf O O Hf O O O O O O Hf O O Hf Hf O O Hf O Hf O O O O O O Hf Hf Hf O Hf O Hf Hf O Hf O O O O Hf O O O Hf Hf O O Hf O O O Hf O O Hf O O O Hf O O O Mo O O O O O Sr Sr Sr O Mo Sr O O O Sr O O O Sr", "tags": "11101001111001111000000001101101110011010000100011111010011010010000101122212222121121212211212111112211211111222112112211221221122212111222122111111111111111111111", "positions_angstrom": [[8.686, 0.187, 14.289], [9.838, 9.752, 13.702], [5.954, 6.137, 8.928], [5.727, 4.44, 7.099], [4.839, 8.725, 11.184], [9.86, 3.636, 5.699], [4.069, 10.345, 7.438], [7.882, 7.513, 10.268], [0.569, 1.27, 11.723], [6.746, 3.778, 9.416], [5.267, 7.758, 12.37], [3.89, 1.062, 5.096], [5.192, 7.603, 5.884], [6.948, 0.27, 9.946], [1.251, 4.313, 9.499], [3.255, 5.744, 8.911], [1.554, 5.783, 9.035], [2.062, 2.992, 5.448], [9.553, 6.292, 5.857], [6.739, 4.906, 8.257], [4.602, 10.347, 5.893], [10.162, 10.208, 6.325], [0.714, 2.523, 7.636], [4.682, 3.587, 5.011], [3.867, 2.398, 7.354], [6.342, 5.394, 13.973], [2.157, 1.428, 12.002], [0.279, 1.008, 5.528], [8.925, 2.381, 8.904], [8.436, 8.572, 9.267], [3.622, 2.554, 5.734], [2.716, 5.237, 12.077], [4.735, 1.721, 12.06], [7.47, 4.687, 14.848], [6.201, 0.14, 6.06], [4.479, 6.776, 8.727], [1.378, 6.1, 11.858], [0.452, 1.338, 10.11], [4.22, 1.172, 8.38], [3.386, 1.246, 9.76], [7.399, 4.626, 5.123], [4.439, 8.884, 5.186], [8.222, 4.952, 7.57], [5.248, 6.187, 5.089], [5.828, 1.027, 8.903], [1.017, 6.368, 7.565], [5.783, 4.693, 5.507], [9.318, 7.638, 8.193], [8.662, 4.158, 13.777], [9.602, 3.974, 12.451], [3.604, 9.736, 11.579], [3.575, 0.843, 11.438], [10.479, 10.404, 12.333], [8.778, 4.847, 6.024], [6.043, 9.788, 10.855], [7.301, 9.563, 6.563], [8.658, 9.953, 5.784], [10.355, 2.545, 12.462], [10.499, 5.278, 12.225], [10.303, 7.266, 6.949], [7.366, 1.629, 10.866], [10.142, 0.188, 7.879], [4.367, 7.405, 7.254], [7.956, 2.931, 10.076], [7.586, 9.566, 8.166], [0.325, 8.695, 6.295], [10.347, 1.604, 8.647], [0.586, 2.57, 6.02], [8.552, 3.921, 11.203], [6.732, 8.081, 6.161], [8.474, 10.032, 10.141], [4.376, 7.952, 9.827], [8.781, 9.485, 21.974], [5.281, 6.762, 22.173], [1.782, 8.236, 23.559], [7.043, 5.531, 20.388], [3.523, 1.84, 23.983], [0.028, 0.4, 22.453], [5.274, 4.233, 21.977], [0.028, 5.649, 22.46], [5.041, 2.85, 18.901], [5.283, 8.235, 23.564], [0.638, 9.563, 14.761], [5.104, 6.732, 18.886], [7.029, 0.398, 22.46], [10.277, 2.965, 19.96], [7.027, 1.838, 23.988], [0.143, 7.606, 16.619], [0.031, 9.531, 23.926], [1.779, 6.762, 22.171], [8.944, 4.088, 17.778], [8.87, 1.451, 19.726], [1.778, 1.512, 22.167], [0.293, 5.801, 14.991], [8.775, 2.985, 23.564], [5.283, 4.658, 19.701], [2.392, 2.738, 18.664], [2.502, 7.589, 15.429], [9.935, 5.63, 16.876], [8.375, 1.381, 17.778], [1.776, 2.984, 23.56], [7.034, 9.532, 23.936], [7.549, 3.007, 19.696], [3.416, 2.005, 16.507], [3.531, 7.092, 23.983], [5.06, 9.797, 18.755], [3.398, 0.524, 20.354], [6.999, 10.052, 18.041], [1.492, 4.111, 19.884], [3.978, 1.112, 18.406], [0.028, 1.837, 23.984], [3.529, 5.649, 22.458], [8.78, 6.762, 22.172], [5.115, 8.399, 20.109], [1.83, 9.694, 19.85], [8.778, 1.515, 22.171], [8.817, 4.628, 19.736], [0.583, 8.135, 19.486], [3.533, 9.534, 23.935], [0.032, 7.089, 23.987], [10.426, 0.116, 20.344], [6.962, 6.796, 17.865], [5.286, 9.482, 21.978], [5.279, 1.511, 22.174], [7.32, 0.279, 20.231], [8.782, 8.236, 23.561], [7.028, 5.647, 22.461], [6.752, 8.463, 16.858], [0.063, 5.496, 20.403], [3.528, 0.398, 22.457], [7.019, 4.28, 23.938], [1.785, 9.483, 21.974], [3.189, 8.202, 20.006], [5.275, 2.986, 23.563], [7.138, 8.219, 19.486], [6.28, 4.83, 17.864], [9.232, 8.557, 19.87], [8.77, 4.234, 21.98], [7.033, 7.088, 23.989], [1.776, 4.233, 21.977], [6.909, 2.87, 17.586], [0.021, 4.28, 23.934], [3.524, 4.283, 23.935], [2.233, 10.418, 18.043], [2.308, 3.369, 16.816], [1.243, 6.762, 10.35], [7.016, 3.283, 15.567], [8.073, 5.795, 15.94], [9.547, 8.138, 13.654], [3.371, 5.122, 20.216], [6.847, 1.587, 13.437], [4.048, 6.263, 13.841], [2.575, 7.026, 17.929], [0.819, 2.891, 16.057], [0.828, 7.562, 14.839], [0.047, 0.358, 16.668], [9.039, 9.624, 18.3], [1.186, 4.95, 17.97], [5.873, 1.1, 17.274], [3.349, 3.705, 10.444], [3.12, 4.762, 16.119], [8.896, 6.566, 18.571], [1.5, 7.238, 13.046], [7.659, 7.016, 12.476]]}, "structure_after_r2SCAN": {"cell_angstrom": [10.5, 10.5, 29.0], "elements": "O Si O O Si O O O Si O O O Si Si O O Si O O Si Si Si O O O O O O O Si Si O O Si O Si Si O Si O O O O O O O Si O O Si O Si O Si O Si O O O Si O O O Si O O Si Si O O O O O O Hf O O Hf O Hf O Hf O O Hf O O O O O O Hf O O Hf Hf O O Hf O Hf O O O O O O Hf Hf Hf O Hf O Hf Hf O Hf O O O O Hf O O O Hf Hf O O Hf O O O Hf O O Hf O O O Hf O O O Mo O O O O O Sr Sr Sr O Mo Sr O O O Sr O O O Sr", "tags": "11101001111001111000000001101101110011010000100011111010011010010000101122212222121121212211212111112211211111222112112211221221122212111222122111111111111111111111", "positions_angstrom": [[8.668, 0.359, 14.307], [9.762, 9.917, 13.618], [5.945, 6.124, 8.938], [5.727, 4.44, 7.099], [4.78, 8.77, 11.16], [9.86, 3.636, 5.699], [4.069, 10.345, 7.438], [7.813, 7.474, 10.204], [0.56, 1.413, 11.701], [6.71, 3.739, 9.375], [5.193, 7.856, 12.382], [3.89, 1.062, 5.096], [5.192, 7.603, 5.884], [6.942, 0.255, 9.94], [1.244, 4.359, 9.528], [3.264, 5.734, 8.891], [1.567, 5.804, 9.006], [2.062, 2.992, 5.448], [9.553, 6.292, 5.857], [6.739, 4.906, 8.257], [4.602, 10.347, 5.893], [10.162, 10.208, 6.325], [0.714, 2.523, 7.636], [4.682, 3.587, 5.011], [3.867, 2.398, 7.354], [6.226, 5.404, 13.591], [2.139, 1.471, 12.018], [0.279, 1.008, 5.528], [8.883, 2.315, 8.84], [8.415, 8.553, 9.252], [3.622, 2.554, 5.734], [2.621, 5.325, 12.033], [4.68, 1.787, 11.991], [7.352, 4.776, 14.508], [6.201, 0.14, 6.06], [4.479, 6.776, 8.727], [1.327, 6.227, 11.734], [0.473, 1.42, 10.096], [4.22, 1.172, 8.38], [3.352, 1.277, 9.736], [7.399, 4.626, 5.123], [4.439, 8.884, 5.186], [8.222, 4.952, 7.57], [5.248, 6.187, 5.089], [5.819, 1.008, 8.905], [1.017, 6.368, 7.565], [5.783, 4.693, 5.507], [9.318, 7.638, 8.193], [8.652, 4.296, 13.596], [9.607, 4.114, 12.29], [3.545, 9.783, 11.524], [3.526, 0.885, 11.393], [10.345, 10.598, 12.262], [8.778, 4.847, 6.024], [6.016, 9.804, 10.867], [7.301, 9.563, 6.563], [8.658, 9.953, 5.784], [10.45, 2.743, 12.414], [10.407, 5.47, 12.032], [10.303, 7.266, 6.949], [7.357, 1.625, 10.843], [10.142, 0.188, 7.879], [4.367, 7.405, 7.254], [7.934, 2.902, 10.006], [7.586, 9.566, 8.166], [0.325, 8.695, 6.295], [10.347, 1.604, 8.647], [0.586, 2.57, 6.02], [8.598, 3.922, 11.043], [6.732, 8.081, 6.161], [8.452, 9.993, 10.157], [4.359, 7.957, 9.82], [8.622, 9.625, 21.5], [5.123, 6.902, 21.699], [1.624, 8.377, 23.085], [6.88, 5.694, 19.916], [3.365, 1.981, 23.509], [-0.13, 0.54, 21.979], [5.116, 4.373, 21.503], [-0.13, 5.789, 21.986], [4.865, 2.973, 18.431], [5.125, 8.376, 23.09], [0.608, 9.743, 14.61], [4.95, 6.867, 18.452], [6.871, 0.538, 21.986], [10.105, 3.085, 19.511], [6.869, 1.978, 23.514], [0.059, 7.673, 16.36], [-0.127, 9.672, 23.452], [1.621, 6.902, 21.697], [8.798, 4.199, 17.348], [8.669, 1.586, 19.324], [1.619, 1.653, 21.693], [0.249, 5.968, 14.658], [8.617, 3.125, 23.09], [5.12, 4.791, 19.242], [2.218, 2.84, 18.188], [2.461, 7.786, 15.225], [9.823, 5.738, 16.435], [8.18, 1.515, 17.378], [1.617, 3.124, 23.086], [6.876, 9.672, 23.462], [7.362, 3.159, 19.275], [3.267, 2.173, 16.027], [3.372, 7.232, 23.509], [4.914, 9.931, 18.259], [3.251, 0.674, 19.88], [6.854, 10.156, 17.526], [1.316, 4.196, 19.434], [3.825, 1.222, 17.915], [-0.131, 1.977, 23.51], [3.371, 5.789, 21.984], [8.622, 6.903, 21.698], [4.975, 8.56, 19.642], [1.664, 9.861, 19.379], [8.62, 1.655, 21.697], [8.66, 4.769, 19.28], [0.448, 8.268, 19.073], [3.375, 9.674, 23.46], [-0.126, 7.23, 23.513], [10.285, 0.289, 19.875], [6.815, 6.905, 17.418], [5.128, 9.623, 21.504], [5.121, 1.651, 21.7], [7.119, 0.418, 19.795], [8.624, 8.376, 23.087], [6.87, 5.788, 21.987], [6.595, 8.553, 16.368], [-0.081, 5.618, 19.938], [3.37, 0.539, 21.983], [6.86, 4.42, 23.464], [1.627, 9.624, 21.499], [3.056, 8.384, 19.572], [5.117, 3.126, 23.088], [6.98, 8.38, 18.985], [6.112, 4.953, 17.416], [9.078, 8.647, 19.378], [8.611, 4.375, 21.506], [6.874, 7.228, 23.514], [1.617, 4.373, 21.503], [6.72, 2.98, 17.188], [-0.138, 4.42, 23.46], [3.366, 4.424, 23.461], [2.082, 10.58, 17.581], [2.202, 3.553, 16.384], [1.273, 6.875, 10.231], [6.883, 3.375, 15.202], [7.903, 5.943, 15.568], [9.457, 8.328, 13.539], [3.202, 5.239, 19.739], [6.685, 1.581, 13.363], [3.966, 6.331, 13.738], [2.415, 7.094, 17.624], [0.714, 3.178, 15.562], [0.801, 7.767, 14.621], [-0.125, 0.785, 16.298], [8.894, 9.766, 17.848], [1.029, 5.039, 17.55], [5.711, 1.213, 16.761], [3.348, 3.753, 10.461], [3.094, 4.977, 15.851], [8.741, 6.696, 18.154], [1.431, 7.445, 12.842], [7.574, 7.213, 12.443]]}, "run_times": ["melt and quench of 2 cells with the learned potential PET-MAD, 64 runs (164 atoms): 2,013 to 4,847 s each on 4 vCPUs (AMD EPYC, Intel Xeon).", "r²SCAN relaxation, 128 runs (164 atoms): 104 to 1,006 s each on 16 vCPUs (AMD EPYC, Intel Xeon).", "HSE06 single point, 4 runs (164 atoms): 482 to 941 s each on 16 vCPUs (AMD EPYC, Intel Xeon)."]}